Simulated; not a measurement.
{"step": "W(N(CH3)2)* → W* + N(CH3)2*", "face": "W(110)", "about": "Part of a network of reactions for the thermal atomic layer deposition of W on itself. The slab was cut from the crystal at rev-vdW-DF2's lattice (a = 3.172 Å), and is 6.7 Å thick, with its lowest 50% of atoms held. In rev-vdW-DF2's tests of this slab with Cl, CO and an adatom, a finer k-mesh than the energies' moved an energy of adsorption by up to 0.04 eV (2.1%), a wider cell (where the site was the same) by 0.010 eV (0.5%), and more held layers by 0.02 eV (0.8%), where the percentages are of those energies' mean size.", "method": "Plane-wave PAW DFT in our DFT code. rev-vdW-DF2 made the structures and vibrations, from starts that learned potentials proposed, and r²SCAN+rVV10, optB88-vdW and RPBE are single points on those structures. optB88-vdW is close kin to rev-vdW-DF2, so their agreement shows little, and RPBE has no dispersion, so it binds large fragments too weakly. A star marks what is adsorbed. Each fragment is alone in its cell on a clean face, where a film that grows is crowded and rough. Energies are electronic, with no zero-point energy unless they say so. The slab is W64, with its lowest 32 atoms held, in a cell of 1.14 nm² by 25 Å, with a dipole correction. Its k-mesh is 3×3 for structures and 3×3 for energies, which are extrapolated from a Gaussian smearing of 0.2 eV. Each energy had a search for lower electronic states. rev-vdW-DF2's also tested for a magnet, and the other methods have spin only where it found one. Wavenumbers are with the slab held still, so by the reduced mass the stretch of a bond to one of its atoms is too low, by up to about half where that atom is much the lighter. Reactants and products are each at their lowest found, and apart, from runs that aren't among those timed here. Atoms count as bonded within 1.22 times the sum of their covalent radii plus 0.1 Å, and hollows of different stacking aren't told apart.", "search": "The learned potential PET-MAD began 18 scans and 40 guesses with the bonds half made, and refined the lowest, which it also tried at 24 other places. Another learned potential climbed from 32 copies of the lowest tops. DFT tried 3 of the lowest paths, and a lower one may exist. Moves between sites and conformers are taken to be faster than the step. One calculator jumped between all these structures, which is the likely cause of any warning on its trajectory's energy.", "known_errors": ["Against 15 barriers of small molecules on Ru, Rh, Ir and NiAl, derived from measurements (three are those of functionals that match molecular beams, one of them RPBE), the mean absolute error was 0.41 eV (46% of the mean size) in rev-vdW-DF2, 0.50 (55%) in r²SCAN+rVV10, 0.35 (39%) in optB88-vdW and 0.16 (18%) in RPBE. On average rev-vdW-DF2 put the 7 from the gas 0.56 eV (77%) too low, the 5 splittings on the surface 0.29 eV (31%) too low and the 3 recombinations 0.28 eV (22%) too high. In rev-vdW-DF2, 29 differences between them of over 0.2 eV (0.87 on average) were 58% off, and 86% had the right sign. So rev-vdW-DF2 missed our pass mark (0.2 eV and 25%, with differences under 50% off and 85% right in sign). RPBE met it. Trends between faces are barely tested. No measured case had a halogen, a precursor or a large ligand, or was on Mo or a silicide.", "In all 26 whole reactions that were checked against tabulated enthalpies (of metal halides, carbonyls and RuO₄), all four methods put the way from the gaseous precursor to the film too far uphill, by a mean 1.6 to 1.9 eV a molecule (47% to 57% of the mean size). Their spread doesn't show this error, and how it's shared among the steps is unknown.", "A random 162 steps were searched again on PET-MAD alone, about three times as hard and from another seed. In rev-vdW-DF2 its top was over 0.1 eV lower (about 14% of a typical barrier) in 24, and that much higher in 11. Only 10 of the lower ones were converged saddles that lead to the products, and those were at most 0.5 eV lower.", "As a test of the program alone, VASP made r²SCAN+rVV10 single points on the same structures for 1099 steps of smaller fragments without spin. Its barriers differed from our DFT code's by a mean 0.004 eV (0.6% of their mean size), and by at most 0.03."], "outcome": "The top is a saddle that was converged on DFT's forces, with a negative curvature along its mode. DFT relaxations from its two sides gave the structures before and after it. Those could stop at 0.05 eV/Å, so either may be a shelf and no true minimum.", "top_above_the_reactants_eV": {"rev-vdW-DF2": 0.6, "r²SCAN+rVV10": 0.63, "optB88-vdW": 0.58, "RPBE": 0.56, "range": "0.07 eV, 12% of their mean size (0.05 eV without RPBE)"}, "reaction_energy_eV": {"rev-vdW-DF2": -0.12, "r²SCAN+rVV10": -0.18, "optB88-vdW": -0.1, "RPBE": -0.06, "range": "0.12 eV, 104% of their mean size (0.08 eV without RPBE)", "signs": "agree"}, "rates": {"about": "By transition-state theory, at kT/h over the highest in free energy of the top and the two sides, with no tunnelling, diffusion or count of equivalent paths. Where two fragments meet, a constant is per site, and is to be multiplied by both coverages. The adsorbate's atoms vibrate harmonically on a rigid slab, with imaginary modes and those under 50 cm⁻¹ raised to that, which understates the entropy of what is loosely bound.", "°C": [200, 300, 400], "forward": {"rev-vdW-DF2_zero_point_change_to_the_top_eV": -0.03, "rev-vdW-DF2_prefactor_over_the_top_at_300_°C_per_s": "8.4e+12", "log10_rate_constant_per_s": {"rev-vdW-DF2": [6.9, 7.9, 8.7], "r²SCAN+rVV10": [6.5, 7.7, 8.5], "optB88-vdW": [7.0, 8.1, 8.8], "RPBE": [7.3, 8.3, 9.0], "range": [0.8, 0.6, 0.5], "range_without_RPBE": [0.5, 0.4, 0.3]}}, "backward": {"rev-vdW-DF2_zero_point_change_to_the_top_eV": -0.01, "rev-vdW-DF2_prefactor_over_the_top_at_300_°C_per_s": "8.9e+12", "log10_rate_constant_per_s": {"rev-vdW-DF2": [5.4, 6.7, 7.7], "r²SCAN+rVV10": [4.4, 5.9, 7.0], "optB88-vdW": [5.8, 7.0, 7.9], "RPBE": [6.3, 7.5, 8.4], "range": [1.9, 1.6, 1.4], "range_without_RPBE": [1.4, 1.1, 0.9]}}}, "in_rev-vdW-DF2": {"apart": {"W(N(CH3)2)*": "W to 4 W; N to 1 W", "W*": "W to 4 W", "N(CH3)2*": "N to 2 W"}, "along_the_path": {"before": {"eV_against_the_top_on_the_structures_mesh": -0.62, "parting_W1–N6_Å": 2.12, "bonded": "W to 4 W; N to 1 W"}, "top": {"eV_against_the_top_on_the_structures_mesh": 0.0, "parting_W1–N6_Å": 3.08, "bonded": "W to 4 W; N to 1 W"}, "after": {"eV_against_the_top_on_the_structures_mesh": -0.63, "parting_W1–N6_Å": 3.72, "bonded": "W to 4 W; N to 2 W"}}, "at_the_top": {"bonds_to_the_slab_Å": {"W1–W(s)": [2.47, 2.48, 2.6, 2.98], "N6–W(s)": [2.05]}, "own_bonds_Å": {"C2–N6": 1.46, "N6–C7": 1.47}, "bader_charge_e": -0.56, "bader_charges_e": {"W1": -0.12, "C2": 0.3, "N6": -1.07, "C7": 0.3}, "work_function_eV": {"clean": 5.02, "with_it": 4.11}, "d_band_centre_of_the_bonded_atoms_when_clean_eV": 0.0, "largest_move_of_a_slab_atom_Å": 0.26, "wavenumbers_cm-1": "107i 63 77 93 106 126 185 189 264 283 316 504 915 993 1040 1092 1102 1181 1363 1385 1394 1408 1419 1431 2846 2851 2906 2909 2928 2969", "structure_Å": "W1 0.00 0.00 1.84; C2 -2.61 2.78 3.01; H3 -3.64 3.08 3.30; H4 -2.01 2.66 3.93; H5 -2.16 3.61 2.43; N6 -2.63 1.54 2.23; C7 -3.18 0.48 3.08; H8 -3.19 -0.48 2.56; H9 -2.56 0.37 4.00; H10 -4.20 0.73 3.41; W(s) -2.08 1.43 0.26; W(s) -1.18 -1.16 0.00; W(s) 0.70 1.50 0.00; W(s) 1.59 -1.12 0.12"}}, "run_times": ["a search for a fragment's poses with the learned potential PET-MAD (74 atoms): 270 s on 16 vCPUs (AMD EPYC).", "a search for a step's saddles with the learned potential PET-MAD (74 atoms): 332 s on 16 vCPUs (Intel Xeon).", "rev-vdW-DF2 search for a saddle and its ends in our DFT code, with the learned potential PET-MAD choosing the steps (74 atoms): 6,255 s on 16 vCPUs (Intel Xeon).", "rev-vdW-DF2 relaxation of a slab in our DFT code (64 atoms): 78 s on 16 vCPUs (Intel Xeon).", "rev-vdW-DF2 single point on a slab in our DFT code, with a search for lower electronic states, 3 runs (64 to 74 atoms): 122 to 468 s each on 16 vCPUs (AMD EPYC, Intel Xeon).", "r²SCAN+rVV10 single point on a slab in our DFT code, with a search for lower electronic states, 2 runs (64 to 74 atoms): 151 to 742 s each on 16 vCPUs (AMD EPYC, Intel Xeon).", "optB88-vdW single point on a slab in our DFT code, with a search for lower electronic states, 2 runs (64 to 74 atoms): 45 to 63 s each on 16 vCPUs (AMD EPYC).", "RPBE single point on a slab in our DFT code, with a search for lower electronic states, 2 runs (64 to 74 atoms): 29 to 39 s each on 16 vCPUs (AMD EPYC).", "searches for saddles and their ends with a learned potential, and not DFT (74 atoms): 23 s on one shared H100.", "rev-vdW-DF2 force constants of an adsorbate by finite differences in our DFT code, 2 runs (74 atoms): 1,624 to 2,544 s each on 16 vCPUs (Intel Xeon)."]}